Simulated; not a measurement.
{"molecule": "CoFCl2", "what": "The cross section and rate for the ionisation of dichlorofluorocobalt by electrons, with its polarisability, in the gas", "formula": "Cl2CoF", "about": "Each species is calculated as one molecule in vacuum, in its lowest form found. Molecules are chosen to fill series, and some have never been made.", "series": ["The ions of MFCl2, in the gas", "The ions of CoCl2X, in the gas", "The ions of CoF₃₋ₙClₙ, in the gas", "The ions of CoFClₙ, in the gas"], "method": {"structure": "The lowest form found of the neutral, a quintet, from starts that the learned potential OrbMol-v2 proposed. It was relaxed in ωB97X-D3(BJ), in PySCF.", "cross_section": "The binary-encounter-Bethe (BEB) model of Kim and Rudd (Phys. Rev. A 50, 3954), a formula with no fitted constant, on the binding and kinetic energies of Hartree–Fock orbitals from PySCF 2.15.1. Those are in def2-TZVP. The level with the largest share (74%) of the orbital that ωB97X-D3(BJ)'s ion lacks is moved to ωB97M-V's vertical ionisation energy, as is any that lies above that, and the others keep Hartree–Fock's energies, which are often too deep. The rates depend strongly on those levels, so they're rougher than the peak. It's the total over all the ions that a collision gives, but leaves out excitation followed by autoionisation. Orbitals of like energies are listed together. Atoms beyond Ne have that basis uncontracted, and SBKJC core potentials, after Huo and Kim (Chem. Phys. Lett. 319, 576). Ionisation from those cores is left out.", "on_G₀W₀'s_levels": "The same sum, on ωB97X-D3(BJ)'s orbitals in that basis, with their binding energies from PySCF's G₀W₀ (density-fitted, by analytic continuation), and with no level moved. Each estimates a band of the photoelectron spectrum, without spin–orbit coupling, though beyond about 20 eV a real band often breaks up into satellites. Levels that DFT puts deeper than 40 eV only keep DFT's energies, and are marked so. A level's make-up is Löwdin's, in the free atoms' orbitals. Each spin has levels of its own, which only roughly stand for the ion's multiplets.", "dipole_and_polarisability": "ωB97M-V without its VV10 term, in PySCF, with all electrons in x2c-TZVPPall and diffuse functions. The polarisability is the electronic part alone, from the dipole in small static fields."}, "checks_against_measurements": ["On 1 measured peak cross section of a transition metal's compound, BEB on Hartree–Fock's levels is off by 0.30 Å² (2.0%), but that is too few to judge. BEB on G₀W₀'s levels is off by 9.7%.", "The rates, and the cross sections away from the peak, aren't checked.", "On 23 measured first photoelectron bands of transition metals' compounds (mostly closed shells), G₀W₀ is off by a mean of 0.25 eV (2.6%) and at most 0.7 eV, which passes the limit of 5% that was set beforehand. Their deeper levels aren't checked.", "On 16 measured polarisabilities (of hydrides, halides, three metallocenes and OsO4), ωB97M-V is off by a mean of 0.31 Å³ (3.6%), which passes the limit of 6% that was set beforehand, as do its trends. It had no case like this one, so this counts as unchecked."], "vertical_ionisation_energy_eV": {"ωB97M-V": 11.79, "PBE0-D3(BJ)": 11.51, "r²SCAN-D4": 11.09, "B2GP-PLYP-D3(BJ)": 11.74, "CCSD(T)": 11.67}, "Hartree–Fock_orbitals_[binding_eV,kinetic_eV,electrons]": [[12.8, 25.9, 1], [13.3, 26.9, 3], [13.6, 32.0, 1], [13.7, 23.7, 2], [13.8, 25.6, 1], [14.3, 34.0, 1], [14.9, 36.6, 1], [15.3, 32.7, 1], [15.7, 31.2, 1], [17.2, 79.6, 2], [17.8, 86.0, 2], [18.2, 92.2, 1], [18.6, 87.1, 1], [21.8, 203.6, 1, "moved to the ionisation energy"], [25.8, 222.7, 1], [27.7, 187.6, 1], [27.7, 237.3, 2], [28.2, 221.2, 1], [29.9, 17.0, 2], [30.8, 33.5, 1], [30.8, 61.7, 1], [42.1, 104.8, 1], [43.0, 106.7, 1], [82.5, 114.7, 2], [84.0, 114.9, 1], [95.9, 118.5, 2], [97.2, 119.1, 1], [127.6, 60.6, 1], [138.8, 62.0, 1], [715.2, 1013.4, 2]], "BEB_cross_section_Å²": {"12 eV": 0.00225, "15 eV": 0.525, "20 eV": 2.52, "30 eV": 5.49, "50 eV": 8.23, "70 eV": 9.02, "100 eV": 9.06, "200 eV": 7.63, "500 eV": 4.78, "1000 eV": 2.99}, "its_peak": {"eV": 85, "Å²": 9.13}, "BEB_rate_coefficient_for_Maxwellian_electrons_m³_per_s": {"kT = 2 eV": {"value": 7.4e-17, "with_the_methods'_highest_and_lowest_ionisation_energies": [7.4e-17, 7.6e-17]}, "kT = 3 eV": {"value": 9.4e-16, "with_the_methods'_highest_and_lowest_ionisation_energies": [9.4e-16, 9.5e-16]}, "kT = 5 eV": {"value": 8.3e-15, "with_the_methods'_highest_and_lowest_ionisation_energies": [8.3e-15, 8.4e-15]}, "kT = 10 eV": {"value": 5.3e-14, "with_the_methods'_highest_and_lowest_ionisation_energies": [5.3e-14, 5.3e-14]}}, "on_G₀W₀'s_levels": {"G₀W₀_levels_[binding_eV,kinetic_eV,electrons,make-up]": [[12.0, 30.1, 1, "92% Cl 3p"], [12.1, 53.4, 1, "90% Cl 3p"], [12.3, 63.2, 1, "82% Cl 3p"], [12.5, 36.6, 1, "97% Cl 3p"], [12.6, 27.9, 1, "93% Cl 3p"], [12.6, 42.2, 1, "83% Cl 3p"], [12.9, 34.2, 2, "90% Cl 3p"], [12.9, 106.3, 1, "43% Cl 3p, 40% Co 3d"], [13.0, 45.2, 1, "84% Cl 3p"], [13.8, 52.0, 1, "65% Cl 3p, 24% F 2p"], [14.2, 44.9, 1, "75% Cl 3p"], [14.6, 116.5, 1, "46% Co 3d, 29% Cl 3p"], [14.7, 86.5, 1, "89% F 2p"], [14.9, 97.8, 2, "70% F 2p"], [14.9, 122.5, 1, "45% F 2p, 31% Co 3d"], [15.1, 80.7, 1, "80% F 2p"], [16.0, 113.0, 1, "60% F 2p, 29% Co 3d"], [16.7, 177.0, 1, "74% Co 3d"], [17.0, 219.8, 1, "97% Co 3d"], [17.6, 200.3, 2, "86% Co 3d"], [18.2, 185.7, 1, "73% Co 3d, 21% F 2p"], [25.3, 16.8, 2, "92% Cl 3s"], [25.7, 18.9, 1, "96% Cl 3s"], [25.9, 16.9, 1, "88% Cl 3s"], [35.6, 107.0, 1, "94% F 2s"], [36.5, 108.4, 1, "94% F 2s"], [71.8, 114.1, 3, "99% Co 3p", "DFT's"], [76.9, 116.4, 3, "100% Co 3p", "DFT's"], [110.1, 60.1, 1, "99% Co 3s", "DFT's"], [114.9, 60.9, 1, "99% Co 3s", "DFT's"], [673.9, 1012.9, 2, "100% F 1s", "DFT's"]], "BEB_cross_section_Å²": {"15 eV": 0.86, "20 eV": 3.06, "30 eV": 6.27, "50 eV": 9.28, "70 eV": 10.2, "100 eV": 10.3, "200 eV": 8.84, "500 eV": 5.6, "1000 eV": 3.52}, "its_peak": {"eV": 89, "Å²": 10.4}, "BEB_rate_coefficient_for_Maxwellian_electrons_m³_per_s": {"kT = 2 eV": 1.1e-16, "kT = 3 eV": 1.3e-15, "kT = 5 eV": 1e-14, "kT = 10 eV": 6.1e-14}, "agreement": "Its first level, at 12.01 eV, is 2% above ωB97M-V's vertical ionisation energy. Its peak is 14% above that on Hartree–Fock's levels, and its rate at kT = 3 eV is 34% above theirs."}, "in_ωB97M-V": {"dipole_moment_D": 0.64, "mean_polarisability_Å³": 9.37}, "atoms_in_ωB97X-D3(BJ)_Å": "Co 0.000 0.000 0.000; F 0.737 -1.015 -1.179; Cl 0.075 2.075 -0.178; Cl -0.968 -0.823 1.651", "run_times": ["ωB97X-D3(BJ) relaxations of a neutral species, with its vibrations, and its single points in four functionals and with spin–orbit coupling, and its ions at that structure, its Hartree–Fock orbitals and its dipole in small fields, in PySCF (4 atoms): 1,394 s on 4 vCPUs (AMD EPYC).", "ωB97X-D3(BJ) single points of a neutral and its cation, with the neutral's Hartree–Fock orbitals and G0W0 levels, in PySCF (4 atoms): 154 s on 4 vCPUs (AMD EPYC)."]}